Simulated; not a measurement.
{"formula": "La5ZnSn2", "space_group": "I4/mcm", "property": "electric field gradients and quadrupole couplings", "method": {"name": "r²SCAN", "program": "dft", "known_error": "In our tests on 74 crystals, none a known magnet or with a U, 83 quadrupole couplings lay typically 10% from the measured ones, but small ones can be far off, and in four salts with nearly degenerate d orbitals Fe's Mössbauer splittings were mostly 1.6 to 3 times too large."}, "notes": ["The gradients are for atoms at rest. Vzz is the tensor's principal value of largest size. A coupling is the size of eQVzz/h, for the isotope's tabulated quadrupole moment Q (Stone, IAEA, INDC(NDS)-0833, 2021). A site's number counts its element's sites in the structure's order.", "Spin–orbit coupling is left out, which can move the gradients at and beside Sn. In our tests it moved some heavy elements' by next to nothing, and Bi's in Bi₂Se₃ by over half.", "The gradients are those of the magnetic state, whose order, uneven filling of the orbitals or slight distortion can give a site a gradient or an asymmetry that the structure's symmetry forbids. Where it makes a site's atoms differ, the largest is given. An NQR line leaves out the hyperfine field of that order, which would split it."], "caution": "Some of these results are doubtful; see the notes after them.", "structure": {"cell": {"a": 8.739, "c": 13.204}, "sites": [["La", "4c", 0, 0, 0], ["La", "16l", 0.1681, 0.6681, 0.1566], ["Zn", "4a", 0, 0, 0.25], ["Sn", "8h", 0.3687, 0.8687, 0]], "relaxed_in": "r²SCAN", "starting_structure": "a guess, made by putting other elements into a known structure and scaling its cell"}, "values": {"sites": {"La1": {"Vzz_1e21_V_per_m2": 10.5, "asymmetry": 0.0, "Vzz_axis": "along c (towards a neighbouring Zn)", "isotope": "139La", "quadrupole_coupling_size_MHz": 52.3, "highest_NQR_line_MHz": 11.2}, "La2": {"Vzz_1e21_V_per_m2": 12.3, "asymmetry": 0.44, "Vzz_axis": "at 15° to its shortest bond (to La)", "isotope": "139La", "quadrupole_coupling_size_MHz": 61.5, "highest_NQR_line_MHz": 12.9}, "Zn": {"Vzz_1e21_V_per_m2": 2.91, "asymmetry": 0.0, "isotope": "67Zn", "quadrupole_coupling_size_MHz": 8.58, "highest_NQR_line_MHz": 2.58}, "Sn": {"Vzz_1e21_V_per_m2": 10.0, "asymmetry": 0.99}}}, "ground_state": {"method": "r²SCAN", "program": "dft", "energy_above_hull_meV_per_atom": 83, "magnetic_order": "ferromagnetic", "kind_of_order_is_decided_in_this_method": false}, "notes_on_the_results": {"notes": ["At Zn and Sn, a coarser mesh of k-points may change the gradient by up to a quarter, or by 0.04 × 10²¹ V/m² where it is small.", "Where the asymmetry is near 1, Vzz's sign and axis say little.", "The remaining notes are on the crystal's structure and ground state.", "The crystal's relaxation moved far from the starting structure.", "The magnetic order is undecided, since a rougher run with opposed spins, which are slight within the atomic spheres, ended near or below parallel spins and wasn't followed up. DFT often gives a metal weak moments that the real one lacks, so this one's may not be real."]}, "run_times": {"this_property": ["r²SCAN single point with electric field gradients, 2 runs (16 atoms, spin-polarised): 66 s (200 k-points) and 2.5 min (432 k-points) on 16 vCPUs (Intel Xeon)."]}}